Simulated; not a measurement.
{"material": "amorphous Dy₀.₆Al₀.₄O₀.₉₁N₀.₃₉ on monolayer MoSe₂", "family": "amorphous insulators on monolayer channels", "design": {"channel": "MoSe2", "host": "Dy", "guest": "Al", "share": 0.4, "nitrogen": 0.3}, "what": "one periodic stack of amorphous Dy₀.₆Al₀.₄O₀.₉₁N₀.₃₉ and monolayer MoSe₂, with two interfaces", "formula": "Al23Dy34Mo12H8N23O55Se24", "method": "A stack is periodic, with one perfect trigonal prismatic sheet of 12 formula units between the two faces of a film of the insulator. The film was melted and quenched alone by the learned potential PET-MAD, with every mass set to 25 u, and four hydrogens on each face, which extra anions balance (two H₂O in an oxide). Restraints kept it within 21 Å, the anions apart, and each hydrogen on an anion near its face. That potential, with D3's dispersion, laid the sheet on the film and set the stack's height. Then r²SCAN+rVV10 relaxed its atoms for up to about eight steps at Γ, and r²SCAN at one other k-point lined up the sheet and the film's middle by the potentials at their atoms. The insulator's edges are medians over 6 cells of the glass alone, which PET-MAD quenched and r²SCAN relaxed. They are from PBE0 with 1/ε∞ of exact exchange, in one snapshot of PET-MAD's zero-point and 300 K vibrations. The sheet is cut from the 2H crystal, as r²SCAN+rVV10 relaxes that. Its edges are the free sheet's in HSE06, each moved as spin–orbit coupling moves r²SCAN's. The code is our DFT code, but for the crystal, the spin–orbit shifts and the glass's ε∞, which are VASP's.", "check_against_measurements": {"summary": "This method failed its check, against 20 barriers for holes by photoemission on MoS₂ and WS₂ of one or more layers. A change of insulator was 1.31 eV off (root mean square), where 0.5 was allowed and predicting no change gives 1.28. The values were 1.0 eV off, and the worst, one each of TiO₂ and ZnO, 2.5 eV. Three changes of channel on silica were 0.95 eV off, against 0.57. Six conduction edges by internal photoemission were from 0.4 eV too low to 1.4 eV too high. These figures are from before hydrogen was tethered to the anions in the melt. The channel's gap, which the barrier for electrons subtracts, is unchecked, as are the density, the permittivity and the bonds.", "properties": {}}, "known_limit": "Where our DFT code holds a lanthanide's 4f shell in the core, it uses pslibrary's PAW files with an added f projector. That projector was set by agreement with VASP, so a repeat in VASP isn't wholly independent.", "caveats": ["The barriers rest on the dipoles of the film's faces, which the potential and the assumed amount of hydrogen set, and the standard errors leave that out. The potential feels no long-range field, and nothing keeps a film unpolarised. So a stack's barriers are for the film's middle, between faces whose own can differ by 2 eV. An insulator that is grown on a sheet may meet it quite differently, and its screening of the sheet's gap isn't included.", "A stack has a gap if r²SCAN gives it over 0.3 eV at its one k-point. The others are averaged in, and the mean is unsound if they are the majority.", "The learned potential treated Dy as Y. DFT has Dy with its 4f shell in the core, so the edges leave out any 4f levels.", "By our own rule, a cell is partly crystallised if its cations' strongest Bragg peak is over half a perfect crystal's. Glassy ones have 0.15 to 0.4 of it, and some lie between.", "The hybrid's gaps of these glasses can miss those of real films by about 2 eV either way. Silica's is 9.9 eV against a measured 8.9 (Afanas'ev and Stesmans, 2000).", "The quick quench leaves defects in some films, such as molecules of water, or silicon with under four anions."], "this_stack": {"electron_barrier_ev": 2.453, "hole_barrier_ev": -0.151, "r2scan_gap_at_one_k_point_ev": 0.54}, "mean_of_all_stacks": {"electron_barrier_ev": 2.353, "hole_barrier_ev": -0.049, "percent_with_a_gap": 68.75}, "partly_crystallised": false, "strongest_bragg_peak_of_the_cations": 0.193, "closest_pair_across_without_hydrogen": {"atoms": "Se–O", "angstrom": 2.76}, "hydrogens_on_no_anion": 0, "oxygens_with_two_or_more_hydrogens": 0, "quench_ps": 14.7, "structure_from_learned_potential": {"lattice_angstrom": [[11.46, 0.0, 0.0], [-5.73, 9.924, 0.0], [0.0, 0.0, 26.756]], "sites_fractional": [["Mo", 0.1523, 0.6872, 0.0678], ["Se", 0.8183, 0.352, 0.0028], ["Se", 0.82, 0.3508, 0.1235], ["Mo", 0.3188, 0.0211, 0.0673], ["Se", 0.9883, 0.689, 0.0043], ["Se", 0.9806, 0.6835, 0.1282], ["Mo", 0.1521, 0.1869, 0.0651], ["Se", 0.8212, 0.8553, 0.0035], ["Se", 0.8172, 0.8545, 0.128], ["Mo", 0.3201, 0.5207, 0.0661], ["Se", 0.9856, 0.1858, 0.0027], ["Se", 0.9866, 0.1877, 0.1269], ["Mo", 0.4846, 0.8526, 0.0674], ["Se", 0.1568, 0.5256, 0.005], ["Se", 0.1522, 0.5179, 0.1283], ["Mo", 0.4843, 0.3535, 0.0638], ["Se", 0.1526, 0.0186, 0.0047], ["Se", 0.1514, 0.0223, 0.1281], ["Mo", 0.652, 0.6904, 0.0647], ["Se", 0.3178, 0.3542, 0.0026], ["Se", 0.3195, 0.3525, 0.1269], ["Mo", 0.8189, 0.0203, 0.0655], ["Se", 0.4844, 0.6883, 0.004], ["Se", 0.4858, 0.6858, 0.1286], ["Mo", 0.6494, 0.1837, 0.0644], ["Se", 0.3173, 0.8543, 0.0069], ["Se", 0.319, 0.854, 0.13], ["Mo", 0.8177, 0.5209, 0.064], ["Se", 0.4827, 0.1839, 0.0029], ["Se", 0.4881, 0.1911, 0.1273], ["Mo", 0.9849, 0.8542, 0.0667], ["Se", 0.6518, 0.5229, 0.0022], ["Se", 0.6488, 0.5223, 0.1238], ["Mo", 0.9889, 0.3533, 0.0644], ["Se", 0.6489, 0.0158, 0.0042], ["Se", 0.6531, 0.0219, 0.1276], ["Dy", 0.514, 0.1532, 0.472], ["N", 0.1017, 0.8414, 0.7565], ["O", 0.9257, 0.436, 0.275], ["O", 0.9029, 0.0808, 0.5402], ["Dy", 0.8889, 0.3309, 0.4461], ["Dy", 0.2203, 0.2752, 0.4739], ["O", 0.8483, 0.808, 0.7137], ["O", 0.9933, 0.207, 0.2855], ["Dy", 0.2023, 0.5172, 0.3928], ["O", 0.1682, 0.8741, 0.5586], ["N", 0.363, 0.7362, 0.5569], ["O", 0.4904, 0.7437, 0.8065], ["O", 0.7565, 0.8718, 0.4862], ["O", 0.3481, 0.9829, 0.3326], ["O", 0.6578, 0.3854, 0.9014], ["Dy", 0.7867, 0.3231, 0.8725], ["N", 0.1623, 0.6589, 0.4443], ["O", 0.0797, 0.8238, 0.3899], ["Dy", 0.3499, 0.6251, 0.745], ["Dy", 0.1142, 0.5971, 0.6503], ["Dy", 0.7087, 0.094, 0.5797], ["O", 0.1358, 0.7341, 0.2743], ["O", 0.8142, 0.532, 0.5804], ["Al", 0.4914, 0.1497, 0.3376], ["Dy", 0.1047, 0.2356, 0.5998], ["Dy", 0.3068, 0.858, 0.4055], ["Al", 0.1742, 0.8639, 0.6923], ["Dy", 0.3066, 0.7052, 0.2786], ["O", 0.5407, 0.9743, 0.6334], ["Al", 0.9888, 0.91, 0.7593], ["O", 0.8182, 0.1086, 0.4295], ["O", 0.6198, 0.1794, 0.8148], ["N", 0.8735, 0.4554, 0.8046], ["O", 0.7302, 0.4512, 0.2106], ["Dy", 0.5576, 0.9501, 0.8384], ["Al", 0.4576, 0.151, 0.7976], ["N", 0.5606, 0.6641, 0.3138], ["N", 0.0708, 0.3378, 0.7848], ["O", 0.8836, 0.4987, 0.404], ["Al", 0.531, 0.7556, 0.3663], ["O", 0.0161, 0.4344, 0.8982], ["O", 0.7859, 0.2876, 0.6162], ["N", 0.2763, 0.357, 0.388], ["Al", 0.8234, 0.65, 0.536], ["Dy", 0.1353, 0.9076, 0.3077], ["O", 0.4271, 0.2584, 0.3465], ["O", 0.4598, 0.3888, 0.2449], ["Dy", 0.2359, 0.2902, 0.7917], ["O", 0.6591, 0.8752, 0.5741], ["Dy", 0.1085, 0.9077, 0.4893], ["N", 0.091, 0.3651, 0.4583], ["Dy", 0.4919, 0.726, 0.6233], ["O", 0.0327, 0.4745, 0.5783], ["Al", 0.9672, 0.8932, 0.3954], ["Al", 0.4345, 0.3487, 0.3999], ["Al", 0.8552, 0.4085, 0.5687], ["O", 0.2986, 0.2895, 0.642], ["O", 0.2977, 0.0109, 0.66], ["O", 0.6297, 0.5395, 0.8037], ["Al", 0.0358, 0.3828, 0.2946], ["N", 0.8031, 0.7656, 0.3711], ["O", 0.3948, 0.9673, 0.7878], ["O", 0.1203, 0.0532, 0.6052], ["Dy", 0.7998, 0.8803, 0.3051], ["O", 0.0177, 0.0039, 0.341], ["N", 0.0312, 0.0379, 0.4444], ["O", 0.413, 0.1821, 0.5755], ["O", 0.2855, 0.7918, 0.7078], ["O", 0.3635, 0.731, 0.3563], ["Dy", 0.6776, 0.7805, 0.7696], ["N", 0.3979, 0.45, 0.7368], ["O", 0.6475, 0.5761, 0.52], ["Al", 0.2952, 0.1386, 0.6248], ["N", 0.6006, 0.2309, 0.2828], ["N", 0.2673, 0.3857, 0.5445], ["O", 0.7451, 0.172, 0.7074], ["Dy", 0.7302, 0.3301, 0.7465], ["O", 0.5407, 0.7831, 0.7043], ["Al", 0.6002, 0.3789, 0.2563], ["Al", 0.8865, 0.0402, 0.4725], ["O", 0.0639, 0.0851, 0.7587], ["Dy", 0.3796, 0.4409, 0.3042], ["N", 0.9326, 0.82, 0.2582], ["Dy", 0.7833, 0.3727, 0.3394], ["N", 0.8803, 0.8023, 0.5765], ["Dy", 0.7903, 0.6521, 0.6521], ["Dy", 0.0533, 0.1956, 0.3753], ["N", 0.6298, 0.19, 0.3892], ["Dy", 0.1943, 0.5414, 0.5222], ["O", 0.5111, 0.2666, 0.7458], ["Al", 0.3854, 0.4553, 0.6681], ["Dy", 0.5099, 0.4163, 0.8687], ["O", 0.8691, 0.8232, 0.8087], ["N", 0.9146, 0.708, 0.475], ["N", 0.5433, 0.5555, 0.6305], ["O", 0.7157, 0.511, 0.7182], ["N", 0.1848, 0.6327, 0.7934], ["O", 0.7279, 0.0977, 0.8876], ["O", 0.9641, 0.2042, 0.6598], ["N", 0.2149, 0.4966, 0.2944], ["O", 0.7094, 0.9841, 0.7763], ["N", 0.9632, 0.4497, 0.7036], ["Al", 0.2334, 0.8054, 0.7748], ["N", 0.3719, 0.7886, 0.893], ["Al", 0.0275, 0.4704, 0.7721], ["Al", 0.6567, 0.045, 0.3969], ["O", 0.7263, 0.5154, 0.3004], ["O", 0.6552, 0.9316, 0.3517], ["Dy", 0.2267, 0.5561, 0.8642], ["O", 0.31, 0.0022, 0.4601], ["N", 0.0419, 0.7519, 0.6498], ["O", 0.5152, 0.946, 0.4354], ["O", 0.5178, 0.7016, 0.43], ["O", 0.9838, 0.3463, 0.3598], ["Dy", 0.6895, 0.6635, 0.4465], ["O", 0.5911, 0.4977, 0.3907], ["Al", 0.5498, 0.4419, 0.7478], ["Dy", 0.5442, 0.9724, 0.7127], ["O", 0.2939, 0.5506, 0.6621], ["O", 0.7807, 0.3008, 0.5164], ["Dy", 0.9212, 0.6141, 0.2456], ["Al", 0.0004, 0.6541, 0.43], ["Al", 0.8802, 0.2946, 0.668], ["Dy", 0.4763, 0.4127, 0.5637], ["O", 0.3789, 0.2216, 0.8322], ["Dy", 0.8654, 0.6377, 0.7832], ["Dy", 0.3734, 0.9409, 0.5821], ["O", 0.4323, 0.2982, 0.4627], ["O", 0.5455, 0.0297, 0.5292], ["Al", 0.675, 0.6076, 0.3403], ["Al", 0.8088, 0.8953, 0.5517], ["O", 0.3248, 0.4384, 0.8566], ["Dy", 0.9186, 0.1487, 0.7479], ["Dy", 0.5277, 0.8294, 0.4991], ["Al", 0.0512, 0.8711, 0.6022], ["H", 0.6297, 0.1803, 0.2594], ["H", 0.0345, 0.1899, 0.2572], ["H", 0.9445, 0.8533, 0.2217], ["H", 0.7334, 0.3936, 0.1851], ["H", 0.7768, 0.074, 0.9109], ["H", 0.0219, 0.4086, 0.9319], ["H", 0.3155, 0.8272, 0.9073], ["H", 0.4212, 0.7834, 0.9241]]}, "structure_after_r2scan": {"lattice_angstrom": [[11.46, 0.0, 0.0], [-5.73, 9.924, 0.0], [0.0, 0.0, 26.756]], "sites_fractional": [["Mo", 0.1456, 0.6854, 0.0683], ["Se", 0.8115, 0.3507, 0.0034], ["Se", 0.8153, 0.3509, 0.1263], ["Mo", 0.3134, 0.0207, 0.0685], ["Se", 0.98, 0.6867, 0.0057], ["Se", 0.9757, 0.6816, 0.1299], ["Mo", 0.1466, 0.1857, 0.0672], ["Se", 0.8145, 0.8533, 0.0052], ["Se", 0.8111, 0.8528, 0.1295], ["Mo", 0.3135, 0.5186, 0.0675], ["Se", 0.9799, 0.1843, 0.0044], ["Se", 0.98, 0.187, 0.1288], ["Mo", 0.4783, 0.8512, 0.0679], ["Se", 0.1504, 0.5232, 0.0051], ["Se", 0.1456, 0.5174, 0.1295], ["Mo", 0.4798, 0.3525, 0.0665], ["Se", 0.1466, 0.0181, 0.0058], ["Se", 0.1466, 0.0206, 0.1303], ["Mo", 0.646, 0.6866, 0.0667], ["Se", 0.3127, 0.3522, 0.0045], ["Se", 0.3138, 0.3518, 0.1294], ["Mo", 0.8124, 0.0195, 0.0672], ["Se", 0.479, 0.6856, 0.0052], ["Se", 0.4797, 0.6849, 0.1298], ["Mo", 0.6448, 0.1845, 0.0664], ["Se", 0.3115, 0.8536, 0.0067], ["Se", 0.3126, 0.8524, 0.1305], ["Mo", 0.8108, 0.5175, 0.066], ["Se", 0.4779, 0.1844, 0.0043], ["Se", 0.4821, 0.1886, 0.1297], ["Mo", 0.9794, 0.8527, 0.0683], ["Se", 0.6454, 0.52, 0.0038], ["Se", 0.6449, 0.5203, 0.1277], ["Mo", 0.9816, 0.3528, 0.0656], ["Se", 0.6438, 0.0163, 0.0053], ["Se", 0.6454, 0.0194, 0.1294], ["Dy", 0.533, 0.1832, 0.4868], ["N", 0.103, 0.8455, 0.7568], ["O", 0.9144, 0.4372, 0.2781], ["O", 0.9106, 0.1025, 0.5461], ["Dy", 0.8912, 0.3403, 0.4457], ["Dy", 0.2285, 0.2786, 0.4737], ["O", 0.8525, 0.8096, 0.7124], ["O", 0.999, 0.221, 0.2916], ["Dy", 0.1989, 0.5128, 0.3932], ["O", 0.1575, 0.8277, 0.5566], ["N", 0.3815, 0.7278, 0.5481], ["O", 0.4955, 0.7519, 0.8024], ["O", 0.7849, 0.8946, 0.4931], ["O", 0.3623, 0.9439, 0.3347], ["O", 0.6584, 0.3955, 0.8991], ["Dy", 0.7837, 0.3285, 0.8681], ["N", 0.1496, 0.6454, 0.4447], ["O", 0.091, 0.8346, 0.3967], ["Dy", 0.3525, 0.6199, 0.744], ["Dy", 0.1097, 0.5871, 0.6488], ["Dy", 0.6956, 0.0766, 0.5904], ["O", 0.1285, 0.7436, 0.2879], ["O", 0.8083, 0.5473, 0.5746], ["Al", 0.4856, 0.1236, 0.3439], ["Dy", 0.1073, 0.2383, 0.5922], ["Dy", 0.3167, 0.8527, 0.4182], ["Al", 0.1634, 0.8561, 0.6919], ["Dy", 0.3124, 0.7405, 0.2941], ["O", 0.5067, 0.9543, 0.6298], ["Al", 0.9896, 0.9137, 0.7597], ["O", 0.8265, 0.1203, 0.4333], ["O", 0.6242, 0.1835, 0.8108], ["N", 0.8722, 0.4562, 0.7999], ["O", 0.7292, 0.4332, 0.2091], ["Dy", 0.5601, 0.9549, 0.8351], ["Al", 0.462, 0.1549, 0.7937], ["N", 0.5657, 0.6754, 0.3144], ["N", 0.0762, 0.3437, 0.7844], ["O", 0.8584, 0.5102, 0.4091], ["Al", 0.5466, 0.7569, 0.3735], ["O", 0.0075, 0.4231, 0.8971], ["O", 0.7893, 0.2937, 0.6078], ["N", 0.2759, 0.3543, 0.3821], ["Al", 0.8312, 0.6803, 0.5339], ["Dy", 0.1484, 0.9296, 0.3213], ["O", 0.3609, 0.1619, 0.3616], ["O", 0.4605, 0.3943, 0.2514], ["Dy", 0.2352, 0.2864, 0.7894], ["O", 0.6769, 0.8749, 0.5835], ["Dy", 0.1168, 0.9324, 0.4996], ["N", 0.0894, 0.3552, 0.4575], ["Dy", 0.4894, 0.7199, 0.6221], ["O", 0.0288, 0.4844, 0.5735], ["Al", 0.952, 0.8759, 0.4091], ["Al", 0.4146, 0.3165, 0.3922], ["Al", 0.8489, 0.4217, 0.5633], ["O", 0.2969, 0.2801, 0.6347], ["O", 0.2305, 0.9881, 0.6427], ["O", 0.631, 0.5445, 0.7961], ["Al", 0.0324, 0.3953, 0.2989], ["N", 0.7971, 0.7432, 0.374], ["O", 0.398, 0.9711, 0.7865], ["O", 0.1526, 0.0742, 0.5678], ["Dy", 0.8078, 0.8809, 0.3119], ["O", 0.0004, 0.9929, 0.3534], ["N", 0.041, 0.0525, 0.4492], ["O", 0.4416, 0.2053, 0.5646], ["O", 0.2912, 0.8094, 0.706], ["O", 0.3724, 0.7196, 0.369], ["Dy", 0.6833, 0.7893, 0.7668], ["N", 0.3929, 0.4402, 0.7331], ["O", 0.6535, 0.6115, 0.5187], ["Al", 0.3031, 0.1435, 0.6067], ["N", 0.5848, 0.2301, 0.2888], ["N", 0.275, 0.3972, 0.5418], ["O", 0.7328, 0.1608, 0.6947], ["Dy", 0.7322, 0.3267, 0.7402], ["O", 0.5407, 0.7822, 0.7018], ["Al", 0.6009, 0.3817, 0.2571], ["Al", 0.9013, 0.0629, 0.4785], ["O", 0.0594, 0.0878, 0.7575], ["Dy", 0.3772, 0.4675, 0.3044], ["N", 0.9516, 0.8423, 0.2628], ["Dy", 0.7715, 0.3784, 0.3439], ["N", 0.909, 0.8248, 0.5785], ["Dy", 0.7949, 0.6595, 0.6489], ["Dy", 0.0437, 0.1939, 0.3798], ["N", 0.627, 0.1803, 0.3929], ["Dy", 0.1938, 0.5423, 0.5197], ["O", 0.5139, 0.2649, 0.7406], ["Al", 0.3793, 0.4455, 0.6645], ["Dy", 0.515, 0.4278, 0.861], ["O", 0.8684, 0.8231, 0.8076], ["N", 0.9182, 0.7335, 0.4714], ["N", 0.5418, 0.5531, 0.6301], ["O", 0.7191, 0.5081, 0.7127], ["N", 0.1858, 0.6334, 0.7887], ["O", 0.7201, 0.1023, 0.8882], ["O", 0.9661, 0.2031, 0.6544], ["N", 0.2106, 0.5191, 0.2989], ["O", 0.7163, 0.9938, 0.7736], ["N", 0.96, 0.4343, 0.7008], ["Al", 0.2364, 0.8093, 0.7733], ["N", 0.3659, 0.7821, 0.8891], ["Al", 0.0273, 0.4709, 0.7689], ["Al", 0.6608, 0.0406, 0.4034], ["O", 0.7367, 0.5288, 0.295], ["O", 0.6701, 0.9335, 0.3573], ["Dy", 0.2135, 0.5449, 0.8597], ["O", 0.3307, 0.9929, 0.4799], ["N", 0.0305, 0.7306, 0.6531], ["O", 0.5259, 0.91, 0.4375], ["O", 0.549, 0.6774, 0.4305], ["O", 0.9773, 0.3592, 0.3636], ["Dy", 0.685, 0.5882, 0.4394], ["O", 0.575, 0.4496, 0.3696], ["Al", 0.5514, 0.4401, 0.7409], ["Dy", 0.5326, 0.9635, 0.7099], ["O", 0.2919, 0.5478, 0.6603], ["O", 0.7655, 0.3359, 0.5075], ["Dy", 0.9291, 0.6314, 0.2512], ["Al", 0.0013, 0.6638, 0.4316], ["Al", 0.8781, 0.2907, 0.6601], ["Dy", 0.488, 0.4347, 0.5603], ["O", 0.3876, 0.2295, 0.8285], ["Dy", 0.8655, 0.6397, 0.7761], ["Dy", 0.3724, 0.9123, 0.5618], ["O", 0.454, 0.3251, 0.4584], ["O", 0.576, 0.0352, 0.5269], ["Al", 0.6692, 0.6039, 0.335], ["Al", 0.8321, 0.9179, 0.558], ["O", 0.3259, 0.4414, 0.8523], ["Dy", 0.9236, 0.1596, 0.7424], ["Dy", 0.5638, 0.8034, 0.4976], ["Al", 0.0776, 0.8664, 0.6046], ["H", 0.6201, 0.1828, 0.2661], ["H", 0.0315, 0.1965, 0.2625], ["H", 0.9753, 0.8816, 0.2273], ["H", 0.7742, 0.3822, 0.2156], ["H", 0.7789, 0.0839, 0.908], ["H", 0.0099, 0.3781, 0.9271], ["H", 0.3086, 0.8234, 0.9], ["H", 0.4118, 0.7814, 0.9219]]}, "definitions": "The barrier for holes is the channel's valence edge less the insulator's, and that for electrons is the insulator's conduction edge less the channel's. By our own rule, the glass's valence edge passes over one filled level for every 20 anions, which in oxides usually puts it 0.2 to 0.7 eV under the highest, and with nitrogen can put it further. Its conduction edge passes over up to as many empty levels that are spread over fewer than ten atoms.", "run_times": ["r²SCAN and HSE06 on the channel in our DFT code, 2 runs (3 to 12 atoms): 10 to 58 s each on 16 vCPUs (AMD EPYC).", "melt, quench and vibrations of the glass with PET-MAD, 6 runs (108 atoms): 2,510 to 3,052 s each on 4 vCPUs (AMD EPYC).", "r²SCAN relaxation of the glass in our DFT code, 6 runs (108 atoms): 122 to 283 s each on 16 vCPUs (AMD EPYC).", "levels of the glass in our DFT code, once with HSE06 and twice with dielectric-dependent PBE0, 6 runs (108 atoms): 215 to 711 s each on 16 vCPUs (AMD EPYC, Intel Xeon).", "melt and quench of the film with PET-MAD, 16 runs (143 atoms): 2,087 to 2,747 s each on 4 vCPUs (AMD EPYC).", "relaxation of the sheet on the film with PET-MAD and D3, 16 runs (179 atoms): 453 to 645 s each on 4 vCPUs (AMD EPYC).", "r²SCAN+rVV10 relaxation of the stack in our DFT code, 16 runs (179 atoms): 103 to 230 s each on 16 vCPUs (AMD EPYC, Intel Xeon)."]}